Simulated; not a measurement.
{"series": "Water molecules in amorphous In–Ga oxide (In:Ga = 1:2)", "what_changes": "the site", "about": "These values are gathered from the members' own records, and the series may have further members that aren't given here. A pair of members is compared in the methods that have both. The methods disagree on it if two put it in opposite orders, each by more than any stated margin, and it's otherwise too close to tell if one is within that margin. Signs are counted likewise. A percentage is null where the mean size is within the margin. Agreement between methods doesn't show that they're right.", "quantities": [{"quantity": "the formation energy at charge 0, as two hydroxyls, in eV", "methods_and_checks": ["Plane-wave PAW DFT in our DFT code, in periodic amorphous cells of about 72 metal atoms that a learned potential quenched and r²SCAN relaxed. r²SCAN found the structures, and the hybrids are single points there. DD-PBE0 has 1/ε∞ of exact exchange, and HISS is a double range-separated hybrid. Each site is an O that was chosen beside its cell's widest void. \"HSE06, relaxed\" is no single point, but has each structure converged again in HSE06. At each charge DFT relaxed starting structures about the site. Where a first round of those gave a form of the wanted sort, with an even number of electrons, a learned potential proposed more. The lowest form of that sort was taken, which needn't be the lowest in the cell. Where hops were searched, it then settled, step by step, into any lower minimum that it reaches with its charge kept, either over less than 0.2 eV or, if that minimum is no hop away, by a way no higher than its lowest hop. The film wasn't annealed about it. Only the neutral molecule was searched, whole or split into two hydroxyls. For those, each H in turn was also tried on every O within 6 Å of the chosen one, so they needn't be neighbours. The first starts lay within about 3.5 Å of the chosen O, and were followed wherever they relaxed to. No dispersion correction was added, which would lower a molecule's energy in the film. Its turning and rattling are treated as harmonic vibrations, which is crude in a wide void. A formation energy counts from the free molecule at rest. A site that has no such form, as one that traps nothing, has no value. At 30 sites of ten such defects in three compositions, r²SCAN's search was repeated with up to twice the starts and other random shakes. Of their 55 forms, 51 kept their energy within 0.05 eV. The other four differed by 0.3 to 0.5 eV (20 to 35% of r²SCAN's mean gap), two each way, so a search can miss a lower form. In cells four times as large, relaxed again in r²SCAN at the lower cutoff and with no new search, 55 formation energies moved by 0.13 eV, and 39 levels by 0.12 (root mean squares; both about 9% of that gap). Those of charged added O, of two holes and of two trapped electrons moved by up to 0.5. At the same structures, 16 r²SCAN levels differed in VASP by 0.04 eV, and 47 formation energies by 0.08 (root mean squares; 3 and 6% of that gap). No energy or level of this defect in an amorphous film was compared with a measurement, so those and their trends with composition are unchecked. In crystals, the enthalpies of making Zn(OH)₂, GaOOH and In(OH)₃ from their metals' oxides and water vapour were compared with measured ones, at 298 K and with r²SCAN's harmonic modes. HSE06's were 20% off (0.14 eV for each H₂O; a root mean square), within our bar of 0.2 eV, DD-PBE0's 19%, HISS's 18% and r²SCAN's 6%. HSE06's changes between metals were off by 97% of the measured changes (0.2 eV), which misses our bar of 50%, mostly as it binds GaOOH's water too weakly. The other hybrids' were about as far off, and r²SCAN's by 25%."], "members": [{"member": "cell 1, site 105", "r²SCAN": -1.31, "HSE06": -0.91, "DD-PBE0": -0.94, "HISS": -0.97, "HSE06, relaxed": -0.92}, {"member": "cell 2, site 134", "r²SCAN": -0.91, "HSE06": -0.68, "DD-PBE0": -0.74, "HISS": -0.97, "HSE06, relaxed": -0.69}, {"member": "cell 3, site 79", "r²SCAN": -1.12, "HSE06": -0.8, "DD-PBE0": -0.85, "HISS": -0.89, "HSE06, relaxed": -0.79}, {"member": "cell 4, site 116", "r²SCAN": -0.45, "HSE06": -0.05, "DD-PBE0": -0.07, "HISS": -0.09, "HSE06, relaxed": -0.13}, {"member": "cell 5, site 112", "r²SCAN": -1.87, "HSE06": -1.56, "DD-PBE0": -1.63, "HISS": -1.81, "HSE06, relaxed": -1.55}, {"member": "cell 6, site 82", "r²SCAN": -0.58, "HSE06": -0.18, "DD-PBE0": -0.18, "HISS": -0.15, "HSE06, relaxed": -0.18}, {"member": "cell 7, site 155", "r²SCAN": -1.25, "HSE06": -0.91, "DD-PBE0": -0.93, "HISS": -0.98, "HSE06, relaxed": -0.91}, {"member": "cell 8, site 87", "r²SCAN": -1.46, "HSE06": -1.08, "DD-PBE0": -1.1, "HISS": -1.12, "HSE06, relaxed": -1.09}], "agreement": {"margin": 0.05, "all methods": {"on_each_member's_sign": {"agree": 7, "disagree": 0, "too_close_to_tell": 1}, "on_each_pair's_order": {"agree": 23, "disagree": 1, "too_close_to_tell": 4}}, "HSE06 against r²SCAN": {"on_each_member's_sign": {"agree": 7, "disagree": 0, "too_close_to_tell": 1}, "on_each_pair's_order": {"agree": 27, "disagree": 0, "too_close_to_tell": 1}, "mean_difference": 0.347, "mean_absolute_difference_as_percent_of_the_mean_size": 31.1, "mean_absolute_difference_in_changes_between_members_as_percent_of_their_mean_size": 12.3}, "DD-PBE0 against r²SCAN": {"on_each_member's_sign": {"agree": 8, "disagree": 0}, "on_each_pair's_order": {"agree": 27, "disagree": 0, "too_close_to_tell": 1}, "mean_difference": 0.314, "mean_absolute_difference_as_percent_of_the_mean_size": 28.0, "mean_absolute_difference_in_changes_between_members_as_percent_of_their_mean_size": 16.9}, "HISS against r²SCAN": {"on_each_member's_sign": {"agree": 8, "disagree": 0}, "on_each_pair's_order": {"agree": 24, "disagree": 1, "too_close_to_tell": 3}, "mean_difference": 0.246, "mean_absolute_difference_as_percent_of_the_mean_size": 23.4, "mean_absolute_difference_in_changes_between_members_as_percent_of_their_mean_size": 34.0}, "HSE06, relaxed against r²SCAN": {"on_each_member's_sign": {"agree": 8, "disagree": 0}, "on_each_pair's_order": {"agree": 26, "disagree": 0, "too_close_to_tell": 2}, "mean_difference": 0.336, "mean_absolute_difference_as_percent_of_the_mean_size": 30.1, "mean_absolute_difference_in_changes_between_members_as_percent_of_their_mean_size": 11.3}}}, {"quantity": "the formation energy at charge 0, as a whole molecule, in eV", "methods_and_checks": ["Plane-wave PAW DFT in our DFT code, in periodic amorphous cells of about 72 metal atoms that a learned potential quenched and r²SCAN relaxed. r²SCAN found the structures, and the hybrids are single points there. DD-PBE0 has 1/ε∞ of exact exchange, and HISS is a double range-separated hybrid. Each site is an O that was chosen beside its cell's widest void. \"HSE06, relaxed\" is no single point, but has each structure converged again in HSE06. At each charge DFT relaxed starting structures about the site. Where a first round of those gave a form of the wanted sort, with an even number of electrons, a learned potential proposed more. The lowest form of that sort was taken, which needn't be the lowest in the cell. Where hops were searched, it then settled, step by step, into any lower minimum that it reaches with its charge kept, either over less than 0.2 eV or, if that minimum is no hop away, by a way no higher than its lowest hop. The film wasn't annealed about it. Only the neutral molecule was searched, whole or split into two hydroxyls. For those, each H in turn was also tried on every O within 6 Å of the chosen one, so they needn't be neighbours. The first starts lay within about 3.5 Å of the chosen O, and were followed wherever they relaxed to. No dispersion correction was added, which would lower a molecule's energy in the film. Its turning and rattling are treated as harmonic vibrations, which is crude in a wide void. A formation energy counts from the free molecule at rest. A site that has no such form, as one that traps nothing, has no value. At 30 sites of ten such defects in three compositions, r²SCAN's search was repeated with up to twice the starts and other random shakes. Of their 55 forms, 51 kept their energy within 0.05 eV. The other four differed by 0.3 to 0.5 eV (20 to 35% of r²SCAN's mean gap), two each way, so a search can miss a lower form. In cells four times as large, relaxed again in r²SCAN at the lower cutoff and with no new search, 55 formation energies moved by 0.13 eV, and 39 levels by 0.12 (root mean squares; both about 9% of that gap). Those of charged added O, of two holes and of two trapped electrons moved by up to 0.5. At the same structures, 16 r²SCAN levels differed in VASP by 0.04 eV, and 47 formation energies by 0.08 (root mean squares; 3 and 6% of that gap). No energy or level of this defect in an amorphous film was compared with a measurement, so those and their trends with composition are unchecked. In crystals, the enthalpies of making Zn(OH)₂, GaOOH and In(OH)₃ from their metals' oxides and water vapour were compared with measured ones, at 298 K and with r²SCAN's harmonic modes. HSE06's were 20% off (0.14 eV for each H₂O; a root mean square), within our bar of 0.2 eV, DD-PBE0's 19%, HISS's 18% and r²SCAN's 6%. HSE06's changes between metals were off by 97% of the measured changes (0.2 eV), which misses our bar of 50%, mostly as it binds GaOOH's water too weakly. The other hybrids' were about as far off, and r²SCAN's by 25%."], "members": [{"member": "cell 1, site 105", "r²SCAN": -0.17, "HSE06": 0.24, "DD-PBE0": 0.23, "HISS": 0.26, "HSE06, relaxed": 0.22}, {"member": "cell 2, site 134", "r²SCAN": -0.82, "HSE06": -0.49, "DD-PBE0": -0.52, "HISS": -0.59, "HSE06, relaxed": -0.49}, {"member": "cell 3, site 79", "r²SCAN": 0.21, "HSE06": 0.46, "DD-PBE0": 0.39, "HISS": 0.21, "HSE06, relaxed": 0.46}, {"member": "cell 4, site 116", "r²SCAN": -0.21, "HSE06": 0.1, "DD-PBE0": 0.08, "HISS": 0.01, "HSE06, relaxed": 0.1}, {"member": "cell 5, site 112", "r²SCAN": -0.52, "HSE06": -0.17, "DD-PBE0": -0.2, "HISS": -0.27, "HSE06, relaxed": -0.17}, {"member": "cell 6, site 82", "r²SCAN": -0.07, "HSE06": 0.3, "DD-PBE0": 0.27, "HISS": 0.22, "HSE06, relaxed": 0.3}, {"member": "cell 7, site 155", "r²SCAN": -0.45, "HSE06": -0.11, "DD-PBE0": -0.13, "HISS": -0.15}, {"member": "cell 8, site 87", "r²SCAN": -0.42, "HSE06": -0.16, "DD-PBE0": -0.21, "HISS": -0.31, "HSE06, relaxed": -0.16}], "agreement": {"margin": 0.05, "all methods": {"on_each_member's_sign": {"agree": 5, "disagree": 3}, "on_each_pair's_order": {"agree": 22, "disagree": 0, "too_close_to_tell": 6}}, "HSE06 against r²SCAN": {"on_each_member's_sign": {"agree": 5, "disagree": 3}, "on_each_pair's_order": {"agree": 25, "disagree": 0, "too_close_to_tell": 3}, "mean_difference": 0.328, "mean_absolute_difference_as_percent_of_the_mean_size": 91.3, "mean_absolute_difference_in_changes_between_members_as_percent_of_their_mean_size": 17.1}, "DD-PBE0 against r²SCAN": {"on_each_member's_sign": {"agree": 5, "disagree": 3}, "on_each_pair's_order": {"agree": 24, "disagree": 0, "too_close_to_tell": 4}, "mean_difference": 0.295, "mean_absolute_difference_as_percent_of_the_mean_size": 82.2, "mean_absolute_difference_in_changes_between_members_as_percent_of_their_mean_size": 21.9}, "HISS against r²SCAN": {"on_each_member's_sign": {"agree": 5, "disagree": 2, "too_close_to_tell": 1}, "on_each_pair's_order": {"agree": 22, "disagree": 0, "too_close_to_tell": 6}, "mean_difference": 0.229, "mean_absolute_difference_as_percent_of_the_mean_size": 63.8, "mean_absolute_difference_in_changes_between_members_as_percent_of_their_mean_size": 39.9}, "HSE06, relaxed against r²SCAN": {"on_each_member's_sign": {"agree": 4, "disagree": 3}, "on_each_pair's_order": {"agree": 19, "disagree": 0, "too_close_to_tell": 2}, "mean_difference": 0.323, "mean_absolute_difference_as_percent_of_the_mean_size": 93.4, "mean_absolute_difference_in_changes_between_members_as_percent_of_their_mean_size": 16.0}}}, {"quantity": "the energy of the lowest two hydroxyls over the lowest whole molecule's, in eV", "methods_and_checks": ["Plane-wave PAW DFT in our DFT code, in periodic amorphous cells of about 72 metal atoms that a learned potential quenched and r²SCAN relaxed. r²SCAN found the structures, and the hybrids are single points there. DD-PBE0 has 1/ε∞ of exact exchange, and HISS is a double range-separated hybrid. Each site is an O that was chosen beside its cell's widest void. \"HSE06, relaxed\" is no single point, but has each structure converged again in HSE06. At each charge DFT relaxed starting structures about the site. Where a first round of those gave a form of the wanted sort, with an even number of electrons, a learned potential proposed more. The lowest form of that sort was taken, which needn't be the lowest in the cell. Where hops were searched, it then settled, step by step, into any lower minimum that it reaches with its charge kept, either over less than 0.2 eV or, if that minimum is no hop away, by a way no higher than its lowest hop. The film wasn't annealed about it. Only the neutral molecule was searched, whole or split into two hydroxyls. For those, each H in turn was also tried on every O within 6 Å of the chosen one, so they needn't be neighbours. The first starts lay within about 3.5 Å of the chosen O, and were followed wherever they relaxed to. No dispersion correction was added, which would lower a molecule's energy in the film. Its turning and rattling are treated as harmonic vibrations, which is crude in a wide void. A formation energy counts from the free molecule at rest. A site that has no such form, as one that traps nothing, has no value. At 30 sites of ten such defects in three compositions, r²SCAN's search was repeated with up to twice the starts and other random shakes. Of their 55 forms, 51 kept their energy within 0.05 eV. The other four differed by 0.3 to 0.5 eV (20 to 35% of r²SCAN's mean gap), two each way, so a search can miss a lower form. In cells four times as large, relaxed again in r²SCAN at the lower cutoff and with no new search, 55 formation energies moved by 0.13 eV, and 39 levels by 0.12 (root mean squares; both about 9% of that gap). Those of charged added O, of two holes and of two trapped electrons moved by up to 0.5. At the same structures, 16 r²SCAN levels differed in VASP by 0.04 eV, and 47 formation energies by 0.08 (root mean squares; 3 and 6% of that gap). No energy or level of this defect in an amorphous film was compared with a measurement, so those and their trends with composition are unchecked. In crystals, the enthalpies of making Zn(OH)₂, GaOOH and In(OH)₃ from their metals' oxides and water vapour were compared with measured ones, at 298 K and with r²SCAN's harmonic modes. HSE06's were 20% off (0.14 eV for each H₂O; a root mean square), within our bar of 0.2 eV, DD-PBE0's 19%, HISS's 18% and r²SCAN's 6%. HSE06's changes between metals were off by 97% of the measured changes (0.2 eV), which misses our bar of 50%, mostly as it binds GaOOH's water too weakly. The other hybrids' were about as far off, and r²SCAN's by 25%."], "members": [{"member": "cell 1, site 105", "r²SCAN": -1.14, "HSE06": -1.15, "DD-PBE0": -1.17, "HISS": -1.23, "HSE06, relaxed": -1.14}, {"member": "cell 2, site 134", "r²SCAN": -0.09, "HSE06": -0.19, "DD-PBE0": -0.22, "HISS": -0.38, "HSE06, relaxed": -0.2}, {"member": "cell 3, site 79", "r²SCAN": -1.33, "HSE06": -1.26, "DD-PBE0": -1.23, "HISS": -1.1, "HSE06, relaxed": -1.24}, {"member": "cell 4, site 116", "r²SCAN": -0.24, "HSE06": -0.15, "DD-PBE0": -0.15, "HISS": -0.1, "HSE06, relaxed": -0.23}, {"member": "cell 5, site 112", "r²SCAN": -1.35, "HSE06": -1.39, "DD-PBE0": -1.42, "HISS": -1.53, "HSE06, relaxed": -1.38}, {"member": "cell 6, site 82", "r²SCAN": -0.51, "HSE06": -0.47, "DD-PBE0": -0.45, "HISS": -0.38, "HSE06, relaxed": -0.48}, {"member": "cell 7, site 155", "r²SCAN": -0.81, "HSE06": -0.8, "DD-PBE0": -0.8, "HISS": -0.83}, {"member": "cell 8, site 87", "r²SCAN": -1.04, "HSE06": -0.92, "DD-PBE0": -0.9, "HISS": -0.81, "HSE06, relaxed": -0.92}], "agreement": {"margin": 0.05, "all methods": {"on_each_member's_sign": {"agree": 8, "disagree": 0}, "on_each_pair's_order": {"agree": 23, "disagree": 2, "too_close_to_tell": 3}}, "HSE06 against r²SCAN": {"on_each_member's_sign": {"agree": 8, "disagree": 0}, "on_each_pair's_order": {"agree": 26, "disagree": 0, "too_close_to_tell": 2}, "mean_difference": 0.0225, "mean_absolute_difference_as_percent_of_the_mean_size": 7.4, "mean_absolute_difference_in_changes_between_members_as_percent_of_their_mean_size": 15.0}, "DD-PBE0 against r²SCAN": {"on_each_member's_sign": {"agree": 8, "disagree": 0}, "on_each_pair's_order": {"agree": 26, "disagree": 1, "too_close_to_tell": 1}, "mean_difference": 0.0213, "mean_absolute_difference_as_percent_of_the_mean_size": 9.7, "mean_absolute_difference_in_changes_between_members_as_percent_of_their_mean_size": 19.2}, "HISS against r²SCAN": {"on_each_member's_sign": {"agree": 8, "disagree": 0}, "on_each_pair's_order": {"agree": 23, "disagree": 2, "too_close_to_tell": 3}, "mean_difference": 0.0187, "mean_absolute_difference_as_percent_of_the_mean_size": 20.1, "mean_absolute_difference_in_changes_between_members_as_percent_of_their_mean_size": 39.8}, "HSE06, relaxed against r²SCAN": {"on_each_member's_sign": {"agree": 7, "disagree": 0}, "on_each_pair's_order": {"agree": 19, "disagree": 0, "too_close_to_tell": 2}, "mean_difference": 0.0157, "mean_absolute_difference_as_percent_of_the_mean_size": 6.8, "mean_absolute_difference_in_changes_between_members_as_percent_of_their_mean_size": 14.6}}}]}